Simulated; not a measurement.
{"material": "amorphous Si₀.₆Be₀.₄O₀.₉₇N₀.₄₂ on 4H-SiC", "family": "amorphous insulators on GaN and silicon carbide", "design": {"channel": "4H-SiC", "host": "Si", "guest": "Be", "share": 0.4, "nitrogen": 0.3}, "what": "band alignment of amorphous Si₀.₆Be₀.₄O₀.₉₇N₀.₄₂ on 4H-SiC(0001)", "method": "The line-up is the mean of 10 stacks in r²SCAN, and the insulator's edges are the median of 6 vibrating cells in dielectric-dependent PBE0. All were quenched with the learned potential PET-MAD. The channel's edges are HSE06's, with spin–orbit coupling. The code is our DFT code, but for the channel's lattice and spin–orbit shift and the permittivity, which are VASP's. The interfaces are abrupt, with no interlayer. A stack has a gap if r²SCAN gives it over 0.3 eV at its one k-point. The others are averaged in, and the barriers are unsound if they are the majority. The optical permittivity is from r²SCAN in VASP.", "check_against_measurements": {"summary": "Barriers for holes were compared with 18 photoemission values from three groups, mostly of simple oxides on GaN. A change of insulator within one group's values was 0.63 eV off, against 1.03 eV for predicting no change, but among the metal oxides alone it was hardly better than predicting no change. Barriers for electrons failed the same check (1.6 eV off, no better than no change), and oxynitrides, the interface's own dipole and the other properties are unchecked.", "properties": {"barrier for holes": {"bar": "missed, with an error in a change of 0.63 eV, where 0.5 was allowed and predicting no change gives 1.03", "least_change_taken_as_resolved": "0.65 eV"}}, "failed": {"barrier for electrons": "an error in a change of 1.63 eV, against a bar of 0.50 and 1.60 for predicting no change"}}, "known_limit": "Against 12 measured cases on GaN and SiC, ten of this method's conduction edges were within about 0.8 eV, as often high as low. MgO's was about 3 eV too low, and that of an oxide of Al and Ti 1.5 eV too high. So a change in the barrier for electrons between insulators was no better than predicting none.", "caveats": ["By our own rule, a cell is partly crystallised if its cations' strongest Bragg peak is over half a perfect crystal's. Glassy ones have 0.15 to 0.4 of it, and some lie between.", "The hybrid's gaps of these glasses can miss those of real films by about 2 eV either way. Silica's is 9.9 eV against a measured 8.9 (Afanas'ev and Stesmans, 2000), and MgO's barriers on GaN are 2.3 eV for holes and 0.1 for electrons, against a measured 1.2 and 2.8 (Supardan and colleagues, 2019)."], "against_photoemission": "This very pair wasn't compared. In the check's SiO₂ on 4H-SiC, the insulator's conduction edge over the channel's valence edge is 0.13 eV above one group's measured value, and the barrier for holes is 0.88 eV above one group's measured value. Nitrogen moves the valence edge, and this design may miss by another amount.", "percent_of_stacks_with_a_gap": 100.0, "channel_gap_ev": 3.137, "values": {"electron_barrier_ev": 2.49, "hole_barrier_ev": 1.332, "insulator_gap_ev": 6.96, "density_g_cm3": 2.422, "optical_permittivity": 2.725}, "standard_errors_of_sampling": {"electron_barrier_ev": 0.236, "hole_barrier_ev": 0.22, "insulator_gap_ev": 0.153, "density_g_cm3": 0.017, "optical_permittivity": 0.016}, "partly_crystallised_but_counted_with_the_rest": {"stacks": "0 of 10", "cells_of_the_glass": "0 of 6"}, "definitions": "The barrier for holes is the channel's valence edge less the insulator's, and that for electrons is the insulator's conduction edge less the channel's. By our own rule, the glass's valence edge passes over one filled level for every 20 anions, which in oxides usually puts it 0.2 to 0.7 eV under the highest, and with nitrogen can put it further. Its conduction edge passes over up to as many empty levels that are spread over fewer than ten atoms.", "run_times": ["r²SCAN and HSE06 on the channel's crystal in our DFT code (8 atoms): 8 s on 16 vCPUs (Intel Xeon).", "melt, quench and vibrations of the glass with PET-MAD, 6 runs (131 atoms): 2,551 to 3,394 s each on 4 vCPUs (AMD EPYC).", "r²SCAN relaxation of the glass in our DFT code, 6 runs (131 atoms): 163 to 648 s each on 16 vCPUs (AMD EPYC, Intel Xeon).", "levels of the glass in our DFT code, once with HSE06 and twice with dielectric-dependent PBE0, 6 runs (131 atoms): 160 to 333 s each on 16 vCPUs (AMD EPYC, Intel Xeon).", "melt and quench of the insulator on the channel with PET-MAD, 10 runs (298 atoms): 1,390 to 1,984 s each on 16 vCPUs (AMD EPYC).", "r²SCAN relaxation of the stack in our DFT code, 10 runs (394 atoms): 148 to 304 s each on 16 vCPUs (AMD EPYC, Intel Xeon)."]}